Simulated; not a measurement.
{"material": "amorphous Sc₀.₇Si₀.₃O₁.₆₅ on Si", "family": "amorphous insulators on silicon, germanium and other cubic channels", "design": {"channel": "Si", "host": "Sc", "guest": "Si", "share": 0.3, "nitrogen": 0}, "what": "one periodic stack of amorphous Sc₀.₇Si₀.₃O₁.₆₅ and Si(001), with two interfaces", "formula": "Sc32O92Si102", "method": "A stack is periodic, with two abrupt interfaces on Si(001), and has no native oxide, interlayer, hydrogen or fixed charge. The insulator has just enough extra anions to take the electrons of the faces' cut bonds. The insulator was melted and quenched between the faces by the learned potential PET-MAD, with every mass set to 25 u, under restraints that keep the channel whole, its back bonds free of anions, the anions apart and the film unpolarised. Then r²SCAN relaxed it for up to about eight steps at one k-point, with the channel's inner planes held, and lined up the two sides by the potentials at their atoms. The insulator's edges are medians over 6 cells of the glass alone, which PET-MAD quenched and r²SCAN relaxed. They are from PBE0 with 1/ε∞ of exact exchange, in one snapshot of PET-MAD's zero-point and 300 K vibrations. The channel's edges are HSE06's at r²SCAN's lattice, with the valence edge raised as spin–orbit coupling raises r²SCAN's. The code is our DFT code, but for the channel's lattice and spin–orbit shift and the glass's ε∞, which are VASP's.", "check_against_measurements": {"summary": "This method failed its check, against internal photoemission from one group on 12 channels and photoemission from seven groups on silicon. Between channels, a change in the insulator's conduction edge over the channel's valence edge was 0.68 eV off (root mean square), where 0.5 was allowed and predicting no change gives 0.70. A change of insulator was 0.69 eV off for electrons, against 0.64, and 0.87 for holes, against 0.92. Without silica, both were about twice as far off as predicting no change. Against internal photoemission, the conduction edges of insulators other than silica lay 0.5 eV too low on silicon, on average, and 0.5 eV too high on germanium. Barriers for holes were 0.7 eV too high on average, and Al₂O₃'s and HfO₂'s on silicon 0.9 to 2.3 eV too high. Nine of the alloy channels weren't compared, SiGe among them. The channel's gap, which the barrier for electrons subtracts, is unchecked, as are the density, the permittivity and the bonds.", "properties": {}}, "caveats": ["The potential feels no long-range field, and it sets where the ions near the interface end up, and so the interface's dipole. Melting eight pairs again in r²SCAN moved their mean barriers by up to 0.7 eV, and the standard errors leave that out.", "A stack has a gap if r²SCAN gives it over 0.3 eV at its one k-point. The others are averaged in, and the mean is unsound if they are the majority.", "By our own rule, a cell is partly crystallised if its cations' strongest Bragg peak is over half a perfect crystal's. Glassy ones have 0.15 to 0.4 of it, and some lie between.", "The hybrid's gaps of these glasses can miss those of real films by about 2 eV either way. Silica's is 9.9 eV against a measured 8.9 (Afanas'ev and Stesmans, 2000)."], "against_photoemission": "This very pair wasn't compared. In the check's Sc₂O₃ on Si, the insulator's conduction edge over the channel's valence edge is 0.33 eV below one group's measured value, and the barrier for holes is 0.51 eV above what follows from that group's gap of the insulator. This design may miss by another amount.", "this_stack": {"electron_barrier_ev": 1.935, "hole_barrier_ev": 3.788, "r2scan_gap_at_one_k_point_ev": 1.284}, "mean_of_all_stacks": {"electron_barrier_ev": 2.138, "hole_barrier_ev": 3.585, "percent_with_a_gap": 100.0}, "partly_crystallised": false, "strongest_bragg_peak_of_the_cations": 0.169, "mean_atom_of_the_channel_faces": {"bonds_to_insulator_anions": 2.0, "bonds_to_insulator_cations": 0.0, "bonds_along_the_face": 0.0, "share_with_under_four_bonds": 0.0}, "largest_force_left_ev_angstrom": 0.115, "quench_ps": 13.8, "structure_from_learned_potential": {"lattice_angstrom": [[10.88, 0.0, 0.0], [0.0, 10.88, 0.0], [0.0, 0.0, 32.478]], "sites_fractional": [["Si", 0.0366, 0.9961, 0.4227], ["Si", 0.2303, 0.2202, 0.4212], ["Si", 0.0227, 0.5266, 0.4194], ["Si", 0.2342, 0.7331, 0.4178], ["Si", 0.5348, 0.0327, 0.419], ["Si", 0.7464, 0.2324, 0.4205], ["Si", 0.5248, 0.5152, 0.4184], ["Si", 0.7396, 0.7214, 0.4208], ["Si", 0.1254, 0.3701, 0.3807], ["Si", 0.3809, 0.1276, 0.378], ["Si", 0.1324, 0.8707, 0.3741], ["Si", 0.3771, 0.6203, 0.3782], ["Si", 0.6336, 0.3718, 0.378], ["Si", 0.8848, 0.1128, 0.3818], ["Si", 0.633, 0.8744, 0.3808], ["Si", 0.8773, 0.6225, 0.3756], ["Si", 0.9977, 0.2486, 0.3374], ["Si", 0.2565, 0.002, 0.3349], ["Si", 0.9994, 0.7509, 0.3342], ["Si", 0.2493, 0.4963, 0.3365], ["Si", 0.5015, 0.2537, 0.3355], ["Si", 0.7546, 0.9982, 0.337], ["Si", 0.5007, 0.7533, 0.3371], ["Si", 0.7519, 0.498, 0.3346], ["Si", 0.125, 0.125, 0.2931], ["Si", 0.375, 0.375, 0.2931], ["Si", 0.125, 0.625, 0.2931], ["Si", 0.375, 0.875, 0.2931], ["Si", 0.625, 0.125, 0.2931], ["Si", 0.875, 0.375, 0.2931], ["Si", 0.625, 0.625, 0.2931], ["Si", 0.875, 0.875, 0.2931], ["Si", 0.0, 0.0, 0.2512], ["Si", 0.25, 0.25, 0.2512], ["Si", 0.0, 0.5, 0.2512], ["Si", 0.25, 0.75, 0.2512], ["Si", 0.5, 0.0, 0.2512], ["Si", 0.75, 0.25, 0.2512], ["Si", 0.5, 0.5, 0.2512], ["Si", 0.75, 0.75, 0.2512], ["Si", 0.125, 0.375, 0.2094], ["Si", 0.375, 0.125, 0.2094], ["Si", 0.125, 0.875, 0.2094], ["Si", 0.375, 0.625, 0.2094], ["Si", 0.625, 0.375, 0.2094], ["Si", 0.875, 0.125, 0.2094], ["Si", 0.625, 0.875, 0.2094], ["Si", 0.875, 0.625, 0.2094], ["Si", 0.0, 0.25, 0.1675], ["Si", 0.25, 0.0, 0.1675], ["Si", 0.0, 0.75, 0.1675], ["Si", 0.25, 0.5, 0.1675], ["Si", 0.5, 0.25, 0.1675], ["Si", 0.75, 0.0, 0.1675], ["Si", 0.5, 0.75, 0.1675], ["Si", 0.75, 0.5, 0.1675], ["Si", 0.125, 0.125, 0.1256], ["Si", 0.375, 0.375, 0.1256], ["Si", 0.125, 0.625, 0.1256], ["Si", 0.375, 0.875, 0.1256], ["Si", 0.625, 0.125, 0.1256], ["Si", 0.875, 0.375, 0.1256], ["Si", 0.625, 0.625, 0.1256], ["Si", 0.875, 0.875, 0.1256], ["Si", 0.9994, 0.0034, 0.0825], ["Si", 0.2465, 0.2492, 0.0834], ["Si", 0.0035, 0.4993, 0.084], ["Si", 0.2442, 0.7549, 0.082], ["Si", 0.5049, 0.9998, 0.0826], ["Si", 0.7464, 0.2487, 0.0823], ["Si", 0.4963, 0.5045, 0.0836], ["Si", 0.7499, 0.7488, 0.0824], ["Si", 0.1175, 0.3684, 0.0404], ["Si", 0.3788, 0.1301, 0.0426], ["Si", 0.1262, 0.889, 0.0378], ["Si", 0.3693, 0.6267, 0.0411], ["Si", 0.6207, 0.3803, 0.0416], ["Si", 0.8708, 0.1215, 0.0393], ["Si", 0.6251, 0.8717, 0.0384], ["Si", 0.8847, 0.6268, 0.042], ["Si", 0.9682, 0.2689, 0.9963], ["Si", 0.2795, 0.9975, 0.9964], ["Si", 0.9845, 0.775, 0.9986], ["Si", 0.2628, 0.4769, 0.002], ["Si", 0.4724, 0.2779, 0.9995], ["Si", 0.7719, 0.9735, 0.9954], ["Si", 0.4708, 0.7715, 0.9983], ["Si", 0.7668, 0.4898, 0.0033], ["O", 0.6657, 0.151, 0.7997], ["O", 0.1339, 0.0324, 0.7749], ["Sc", 0.7773, 0.4949, 0.6676], ["O", 0.3391, 0.4777, 0.8233], ["Si", 0.0256, 0.323, 0.6626], ["Sc", 0.0747, 0.3578, 0.5746], ["O", 0.2797, 0.2834, 0.462], ["O", 0.9684, 0.5156, 0.9321], ["O", 0.816, 0.7473, 0.4621], ["O", 0.3287, 0.9361, 0.5224], ["Sc", 0.4736, 0.4632, 0.586], ["Sc", 0.9194, 0.386, 0.8153], ["Sc", 0.3386, 0.3972, 0.5046], ["O", 0.9165, 0.7904, 0.6209], ["O", 0.7134, 0.5709, 0.9667], ["Sc", 0.6222, 0.637, 0.9182], ["O", 0.0032, 0.7898, 0.8247], ["Si", 0.093, 0.5989, 0.9335], ["Si", 0.8732, 0.7536, 0.7306], ["Sc", 0.6874, 0.9808, 0.678], ["O", 0.7717, 0.7976, 0.7653], ["Sc", 0.6314, 0.6582, 0.7453], ["O", 0.3059, 0.075, 0.8315], ["Sc", 0.2922, 0.2952, 0.8273], ["Sc", 0.6596, 0.9524, 0.783], ["Sc", 0.3032, 0.6434, 0.8559], ["O", 0.8445, 0.3599, 0.99], ["Si", 0.931, 0.9057, 0.6519], ["O", 0.8011, 0.6393, 0.7097], ["O", 0.436, 0.314, 0.5477], ["O", 0.3975, 0.5585, 0.532], ["O", 0.4357, 0.6748, 0.7442], ["O", 0.2518, 0.2578, 0.8879], ["Sc", 0.0949, 0.0783, 0.602], ["O", 0.2965, 0.8097, 0.4556], ["O", 0.4696, 0.9826, 0.4601], ["O", 0.4798, 0.9535, 0.7986], ["O", 0.6376, 0.1353, 0.4345], ["Sc", 0.7676, 0.492, 0.5689], ["O", 0.3323, 0.8958, 0.7306], ["O", 0.7419, 0.3859, 0.9171], ["O", 0.1594, 0.6237, 0.8902], ["O", 0.1189, 0.6393, 0.4353], ["Sc", 0.6675, 0.9591, 0.8913], ["O", 0.6998, 0.7835, 0.8933], ["O", 0.8997, 0.3768, 0.6814], ["Si", 0.4185, 0.7891, 0.712], ["Si", 0.0443, 0.6762, 0.7944], ["Sc", 0.563, 0.6028, 0.5051], ["O", 0.7249, 0.0341, 0.9512], ["O", 0.1179, 0.4225, 0.6394], ["O", 0.6109, 0.5739, 0.5652], ["O", 0.9397, 0.3609, 0.8749], ["O", 0.2763, 0.0388, 0.6162], ["Si", 0.9588, 0.6669, 0.598], ["Sc", 0.5477, 0.4852, 0.8309], ["O", 0.731, 0.0675, 0.7337], ["Sc", 0.1196, 0.9471, 0.8314], ["O", 0.9126, 0.3729, 0.5364], ["Si", 0.5708, 0.3913, 0.7306], ["O", 0.0022, 0.2226, 0.9506], ["O", 0.714, 0.3643, 0.8284], ["O", 0.2994, 0.1036, 0.7004], ["Sc", 0.0673, 0.2219, 0.8922], ["O", 0.8012, 0.5766, 0.8757], ["O", 0.1774, 0.4606, 0.5368], ["O", 0.0527, 0.7247, 0.9571], ["O", 0.8802, 0.8646, 0.6976], ["O", 0.1297, 0.7387, 0.5206], ["Si", 0.8602, 0.4641, 0.9015], ["O", 0.7368, 0.4896, 0.504], ["O", 0.2736, 0.4814, 0.7073], ["O", 0.5027, 0.4499, 0.7694], ["O", 0.1842, 0.2172, 0.5671], ["O", 0.0467, 0.0632, 0.8667], ["O", 0.4872, 0.2952, 0.7058], ["O", 0.8192, 0.2991, 0.4593], ["O", 0.4778, 0.9951, 0.8822], ["O", 0.1915, 0.6466, 0.7953], ["Sc", 0.1462, 0.9205, 0.5134], ["O", 0.5072, 0.7711, 0.4968], ["O", 0.2813, 0.2487, 0.7641], ["Sc", 0.2284, 0.5792, 0.6541], ["O", 0.614, 0.5062, 0.7025], ["O", 0.875, 0.5548, 0.6179], ["O", 0.567, 0.8321, 0.7087], ["O", 0.337, 0.5606, 0.6094], ["O", 0.3357, 0.7584, 0.6709], ["O", 0.0481, 0.9829, 0.5566], ["O", 0.8922, 0.229, 0.7734], ["Sc", 0.0834, 0.2045, 0.7627], ["O", 0.3033, 0.8417, 0.8463], ["Si", 0.4063, 0.8718, 0.4862], ["O", 0.3667, 0.3774, 0.9856], ["Si", 0.8554, 0.4095, 0.4912], ["O", 0.6282, 0.6213, 0.4332], ["O", 0.9084, 0.6519, 0.5505], ["O", 0.6496, 0.6314, 0.8058], ["Si", 0.6395, 0.2404, 0.8411], ["O", 0.9532, 0.5602, 0.8027], ["O", 0.0011, 0.2341, 0.6226], ["Sc", 0.3774, 0.1488, 0.912], ["O", 0.8761, 0.8703, 0.9833], ["O", 0.096, 0.3065, 0.8143], ["O", 0.4746, 0.4727, 0.4631], ["O", 0.0221, 0.9129, 0.464], ["O", 0.8298, 0.0061, 0.6407], ["O", 0.4962, 0.2825, 0.8457], ["O", 0.4832, 0.5942, 0.8754], ["Sc", 0.3522, 0.1796, 0.5833], ["Sc", 0.2958, 0.2867, 0.6987], ["Sc", 0.7056, 0.2274, 0.9393], ["Sc", 0.2351, 0.621, 0.5561], ["Si", 0.3973, 0.9581, 0.8411], ["O", 0.2726, 0.0688, 0.9523], ["O", 0.6652, 0.3995, 0.6205], ["O", 0.6977, 0.3151, 0.7386], ["Si", 0.7538, 0.1937, 0.7599], ["O", 0.0097, 0.7218, 0.7468], ["O", 0.1008, 0.2618, 0.7013], ["O", 0.684, 0.1604, 0.881], ["O", 0.3713, 0.8812, 0.9899], ["O", 0.7344, 0.9238, 0.8348], ["Sc", 0.317, 0.0538, 0.7614], ["O", 0.4016, 0.2961, 0.6287], ["O", 0.1057, 0.6489, 0.6055], ["O", 0.5193, 0.2211, 0.9539], ["O", 0.5092, 0.7235, 0.954], ["O", 0.956, 0.5024, 0.4661], ["O", 0.0722, 0.9535, 0.6545], ["O", 0.1352, 0.1076, 0.434], ["Sc", 0.2566, 0.9526, 0.6695], ["Sc", 0.5666, 0.261, 0.6497], ["Sc", 0.968, 0.7037, 0.4936], ["O", 0.195, 0.5291, 0.9614], ["Sc", 0.786, 0.7295, 0.8381], ["Sc", 0.3196, 0.54, 0.7628], ["O", 0.5831, 0.0866, 0.6486]]}, "structure_after_r2scan": {"lattice_angstrom": [[10.88, 0.0, 0.0], [0.0, 10.88, 0.0], [0.0, 0.0, 32.478]], "sites_fractional": [["Si", 0.0325, 0.9953, 0.4213], ["Si", 0.2261, 0.2178, 0.4225], ["Si", 0.0201, 0.5287, 0.4183], ["Si", 0.2308, 0.7355, 0.4169], ["Si", 0.532, 0.0356, 0.4182], ["Si", 0.7437, 0.2326, 0.4195], ["Si", 0.5207, 0.5152, 0.417], ["Si", 0.7342, 0.7233, 0.4199], ["Si", 0.1232, 0.3686, 0.3814], ["Si", 0.3777, 0.1296, 0.3782], ["Si", 0.1305, 0.8721, 0.3731], ["Si", 0.3737, 0.621, 0.3778], ["Si", 0.6318, 0.3724, 0.3776], ["Si", 0.8829, 0.1131, 0.3817], ["Si", 0.6295, 0.8762, 0.3805], ["Si", 0.8744, 0.6248, 0.3754], ["Si", 0.9969, 0.2478, 0.3372], ["Si", 0.2565, 0.0028, 0.3345], ["Si", 0.9986, 0.7505, 0.3337], ["Si", 0.2473, 0.495, 0.3364], ["Si", 0.5001, 0.2532, 0.3352], ["Si", 0.7532, 0.9981, 0.3365], ["Si", 0.4997, 0.7531, 0.3368], ["Si", 0.7512, 0.4979, 0.3343], ["Si", 0.125, 0.125, 0.2931], ["Si", 0.375, 0.375, 0.2931], ["Si", 0.125, 0.625, 0.2931], ["Si", 0.375, 0.875, 0.2931], ["Si", 0.625, 0.125, 0.2931], ["Si", 0.875, 0.375, 0.2931], ["Si", 0.625, 0.625, 0.2931], ["Si", 0.875, 0.875, 0.2931], ["Si", 0.0, 0.0, 0.2512], ["Si", 0.25, 0.25, 0.2512], ["Si", 0.0, 0.5, 0.2512], ["Si", 0.25, 0.75, 0.2512], ["Si", 0.5, 0.0, 0.2512], ["Si", 0.75, 0.25, 0.2512], ["Si", 0.5, 0.5, 0.2512], ["Si", 0.75, 0.75, 0.2512], ["Si", 0.125, 0.375, 0.2094], ["Si", 0.375, 0.125, 0.2094], ["Si", 0.125, 0.875, 0.2094], ["Si", 0.375, 0.625, 0.2094], ["Si", 0.625, 0.375, 0.2094], ["Si", 0.875, 0.125, 0.2094], ["Si", 0.625, 0.875, 0.2094], ["Si", 0.875, 0.625, 0.2094], ["Si", 0.0, 0.25, 0.1675], ["Si", 0.25, 0.0, 0.1675], ["Si", 0.0, 0.75, 0.1675], ["Si", 0.25, 0.5, 0.1675], ["Si", 0.5, 0.25, 0.1675], ["Si", 0.75, 0.0, 0.1675], ["Si", 0.5, 0.75, 0.1675], ["Si", 0.75, 0.5, 0.1675], ["Si", 0.125, 0.125, 0.1256], ["Si", 0.375, 0.375, 0.1256], ["Si", 0.125, 0.625, 0.1256], ["Si", 0.375, 0.875, 0.1256], ["Si", 0.625, 0.125, 0.1256], ["Si", 0.875, 0.375, 0.1256], ["Si", 0.625, 0.625, 0.1256], ["Si", 0.875, 0.875, 0.1256], ["Si", 0.9987, 0.0029, 0.0825], ["Si", 0.2473, 0.2492, 0.0842], ["Si", 0.0027, 0.5003, 0.0842], ["Si", 0.2443, 0.7546, 0.0826], ["Si", 0.5045, 0.0002, 0.083], ["Si", 0.7465, 0.2481, 0.0823], ["Si", 0.4967, 0.5031, 0.0835], ["Si", 0.7497, 0.75, 0.0829], ["Si", 0.1193, 0.3686, 0.0417], ["Si", 0.3772, 0.1293, 0.0432], ["Si", 0.1258, 0.8873, 0.0385], ["Si", 0.369, 0.6268, 0.0418], ["Si", 0.6215, 0.3786, 0.0411], ["Si", 0.8702, 0.1217, 0.0388], ["Si", 0.6241, 0.8717, 0.0389], ["Si", 0.8833, 0.629, 0.0425], ["Si", 0.9719, 0.2705, 0.9981], ["Si", 0.2777, 0.9954, 0.998], ["Si", 0.9839, 0.775, 0.9993], ["Si", 0.2622, 0.4779, 0.0033], ["Si", 0.4695, 0.2768, 0.0003], ["Si", 0.7703, 0.971, 0.9958], ["Si", 0.4699, 0.7713, 0.9997], ["Si", 0.7684, 0.4906, 0.0041], ["O", 0.6667, 0.1513, 0.8], ["O", 0.1231, 0.0476, 0.772], ["Sc", 0.7621, 0.5028, 0.6634], ["O", 0.3359, 0.4815, 0.8214], ["Si", 0.0113, 0.3327, 0.6597], ["Sc", 0.0673, 0.3666, 0.5723], ["O", 0.2734, 0.2806, 0.464], ["O", 0.9679, 0.5155, 0.9325], ["O", 0.8048, 0.7489, 0.4626], ["O", 0.3241, 0.9407, 0.5217], ["Sc", 0.4714, 0.4784, 0.5836], ["Sc", 0.914, 0.3951, 0.8164], ["Sc", 0.3343, 0.403, 0.5034], ["O", 0.9072, 0.7989, 0.6168], ["O", 0.7162, 0.5644, 0.9653], ["Sc", 0.6153, 0.6309, 0.919], ["O", 0.0145, 0.8034, 0.8217], ["Si", 0.0923, 0.5984, 0.9344], ["Si", 0.8671, 0.7513, 0.7284], ["Sc", 0.6786, 0.9828, 0.678], ["O", 0.7673, 0.7972, 0.7632], ["Sc", 0.6232, 0.6593, 0.7438], ["O", 0.3159, 0.058, 0.8218], ["Sc", 0.2881, 0.3023, 0.8248], ["Sc", 0.6794, 0.953, 0.787], ["Sc", 0.3001, 0.6419, 0.8558], ["O", 0.8572, 0.3693, 0.9933], ["Si", 0.9225, 0.9093, 0.6496], ["O", 0.7935, 0.6372, 0.7083], ["O", 0.4296, 0.3241, 0.549], ["O", 0.393, 0.5663, 0.5304], ["O", 0.4276, 0.6856, 0.7428], ["O", 0.2534, 0.248, 0.8845], ["Sc", 0.0851, 0.0842, 0.599], ["O", 0.2893, 0.8151, 0.4552], ["O", 0.4626, 0.9898, 0.4592], ["O", 0.5113, 0.9196, 0.8057], ["O", 0.635, 0.1368, 0.4345], ["Sc", 0.7642, 0.5039, 0.5644], ["O", 0.3547, 0.9205, 0.7255], ["O", 0.7511, 0.3692, 0.921], ["O", 0.1576, 0.622, 0.8908], ["O", 0.1149, 0.6426, 0.4353], ["Sc", 0.6632, 0.9514, 0.8902], ["O", 0.684, 0.7753, 0.8903], ["O", 0.8807, 0.3807, 0.6767], ["Si", 0.4173, 0.796, 0.7086], ["Si", 0.0401, 0.6831, 0.7937], ["Sc", 0.5589, 0.6099, 0.5016], ["O", 0.72, 0.0251, 0.9505], ["O", 0.1057, 0.4318, 0.6371], ["O", 0.6083, 0.5868, 0.5618], ["O", 0.9407, 0.3614, 0.875], ["O", 0.2678, 0.0423, 0.6127], ["Si", 0.951, 0.6746, 0.5946], ["Sc", 0.5422, 0.4848, 0.8294], ["O", 0.732, 0.07, 0.7334], ["Sc", 0.1265, 0.9563, 0.8284], ["O", 0.9066, 0.3802, 0.5347], ["Si", 0.5596, 0.3944, 0.7288], ["O", 0.0087, 0.2258, 0.9522], ["O", 0.7112, 0.3651, 0.8299], ["O", 0.2671, 0.1168, 0.6958], ["Sc", 0.0689, 0.2229, 0.8939], ["O", 0.7909, 0.5664, 0.8782], ["O", 0.1739, 0.4677, 0.5359], ["O", 0.052, 0.7248, 0.9577], ["O", 0.8782, 0.8606, 0.6951], ["O", 0.1243, 0.7467, 0.5197], ["Si", 0.8589, 0.4581, 0.9039], ["O", 0.7305, 0.492, 0.5012], ["O", 0.2676, 0.4902, 0.7038], ["O", 0.4953, 0.4585, 0.7672], ["O", 0.1756, 0.2241, 0.5654], ["O", 0.056, 0.0688, 0.8656], ["O", 0.4734, 0.3002, 0.7041], ["O", 0.816, 0.2986, 0.4588], ["O", 0.4677, 0.9934, 0.8828], ["O", 0.1836, 0.6418, 0.7932], ["Sc", 0.1433, 0.9276, 0.5099], ["O", 0.5022, 0.7776, 0.495], ["O", 0.2734, 0.2592, 0.7619], ["Sc", 0.2189, 0.5901, 0.6519], ["O", 0.6039, 0.5082, 0.7004], ["O", 0.8664, 0.5638, 0.6152], ["O", 0.566, 0.8222, 0.7004], ["O", 0.3312, 0.5697, 0.6082], ["O", 0.3183, 0.7642, 0.6714], ["O", 0.0437, 0.99, 0.553], ["O", 0.8842, 0.242, 0.7724], ["Sc", 0.0743, 0.2212, 0.7603], ["O", 0.3044, 0.8343, 0.8453], ["Si", 0.4008, 0.8779, 0.4847], ["O", 0.3668, 0.3793, 0.9865], ["Si", 0.8507, 0.4129, 0.4889], ["O", 0.6219, 0.6234, 0.4321], ["O", 0.9024, 0.6572, 0.5472], ["O", 0.6486, 0.6274, 0.8043], ["Si", 0.6343, 0.2411, 0.8405], ["O", 0.9384, 0.5787, 0.8072], ["O", 0.9927, 0.2404, 0.6205], ["Sc", 0.3734, 0.1405, 0.9136], ["O", 0.8754, 0.8694, 0.9834], ["O", 0.0902, 0.3233, 0.8113], ["O", 0.4692, 0.475, 0.4621], ["O", 0.0139, 0.9069, 0.4621], ["O", 0.8193, 0.0098, 0.6406], ["O", 0.4917, 0.2861, 0.8415], ["O", 0.4789, 0.5884, 0.8751], ["Sc", 0.3419, 0.1852, 0.5806], ["Sc", 0.2831, 0.2989, 0.6905], ["Sc", 0.6951, 0.2146, 0.9394], ["Sc", 0.2305, 0.6301, 0.5539], ["Si", 0.4038, 0.9456, 0.8392], ["O", 0.2651, 0.0666, 0.9536], ["O", 0.6461, 0.4099, 0.6181], ["O", 0.6827, 0.3156, 0.7386], ["Si", 0.7481, 0.198, 0.759], ["O", 0.0024, 0.7174, 0.7452], ["O", 0.0866, 0.2814, 0.6998], ["O", 0.6691, 0.1575, 0.8806], ["O", 0.3721, 0.8819, 0.9898], ["O", 0.7575, 0.921, 0.8379], ["Sc", 0.2996, 0.0716, 0.7558], ["O", 0.3808, 0.2932, 0.6301], ["O", 0.0975, 0.6568, 0.6031], ["O", 0.5106, 0.2168, 0.9543], ["O", 0.5081, 0.7199, 0.9556], ["O", 0.9518, 0.5048, 0.4646], ["O", 0.0633, 0.9585, 0.651], ["O", 0.1335, 0.1019, 0.4365], ["Sc", 0.2495, 0.9606, 0.6659], ["Sc", 0.5524, 0.2667, 0.6478], ["Sc", 0.9655, 0.7148, 0.4895], ["O", 0.194, 0.5286, 0.9624], ["Sc", 0.7823, 0.7156, 0.8386], ["Sc", 0.3137, 0.5449, 0.76], ["O", 0.5723, 0.0932, 0.651]]}, "definitions": "The barrier for holes is the channel's valence edge less the insulator's, and that for electrons is the insulator's conduction edge less the channel's. By our own rule, the glass's valence edge passes over one filled level for every 20 anions, which in oxides usually puts it 0.2 to 0.7 eV under the highest, and with nitrogen can put it further. Its conduction edge passes over up to as many empty levels that are spread over fewer than ten atoms.", "run_times": ["r²SCAN and HSE06 on the channel's crystal in our DFT code (8 atoms): 26 s on 16 vCPUs (Intel Xeon).", "melt, quench and vibrations of the glass with PET-MAD, 6 runs (106 atoms): 912 to 1,011 s each on 4 vCPUs (Intel Xeon).", "r²SCAN relaxation of the glass in our DFT code, 6 runs (106 atoms): 208 to 504 s each on 16 vCPUs (AMD EPYC, Intel Xeon).", "levels of the glass in our DFT code, once with HSE06 and twice with dielectric-dependent PBE0, 6 runs (106 atoms): 251 to 939 s each on 16 vCPUs (AMD EPYC, Intel Xeon).", "melt and quench of the insulator on the channel with PET-MAD, 10 runs (226 atoms): 924 to 1,342 s each on 16 vCPUs (AMD EPYC).", "r²SCAN relaxation of the stack in our DFT code, 10 runs (226 atoms): 119 to 184 s each on 16 vCPUs (AMD EPYC, Intel Xeon)."]}